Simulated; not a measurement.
{"formula": "Mg3Zr3N", "space_group": "Fd-3m", "property": "relaxed structure and formation energy", "method": {"name": "r²SCAN", "program": "dft", "known_error": "On alloys and other crystals with few anions or none in our tests, it missed measured formation enthalpies by 0.05 eV per atom and volumes by 1.5% on average. Its competing phases and elements may have used any of our builds. Put on one zero, their energies agreed within 0.13 meV per atom in nine of ten, but about one magnetic run in fifty ended in another state."}, "notes": ["A learned potential took the relaxation's first steps, and DFT finished it. No distortion of lower symmetry was looked for, except any that an order of spins or orbitals brings, so the crystal may be unstable against one.", "The hull is built from a list of measured and predicted phases of these elements, in the same method. Most of those were relaxed by a learned potential and then loosely by DFT, which in a few left the potential's cell as it was.", "In our tests the cohesive energies of 22 transition metals missed by 0.4 eV per atom on average, and a compound carries its elements' errors in proportion.", "The states at the Fermi level are averaged over about 0.1 eV.", "A label such as Mg1 counts that element's sites, in the structure's order.", "The formation energy is relative to hcp Mg, ω-Zr (lower in r²SCAN than its usual form) and N₂ molecules.", "Our list of phases has no other structure of this formula, so none was compared."], "caution": "Some of these results are doubtful; see the notes after them.", "values": {"formation_energy_eV_per_atom": -0.505, "energy_above_hull_meV_per_atom": 93, "cohesive_energy_eV_per_atom": 4.36, "band_gap_eV": 0.0, "states_at_fermi_level_per_eV_per_atom": 0.68, "unenhanced_sommerfeld_coefficient_mJ_per_K2_per_mol_of_atoms": 1.59, "density_g_per_cm3": 4.58, "volume_Å3_per_atom": 18.66, "magnetic_order": "ferromagnetic", "kind_of_order_is_decided_in_this_method": false, "net_moment_μB_per_formula_unit": 1.01, "dimensions_of_bonding": 3, "is_polar": false, "nearest_neighbours_Å": {"Zr–N": 2.35, "Mg–Mg": 2.78}, "neighbours": {"Mg1": "6 Mg at 2.78 Å and 6 Zr at 3.41 Å [icosahedron]", "Mg2": "6 Mg (3 at 2.78 and 3 at 3.07 Å) and 6 Zr (3 at 2.99 and 3 at 3.43 Å)", "Zr": "2 N at 2.35 Å (148° apart), 6 Mg (2 at 2.99, 2 at 3.41 and 2 at 3.43 Å) and 8 Zr (4 at 3.17 and 4 at 3.47 Å)", "N": "6 Zr at 2.35 Å [NZr₆ octahedron, angles 85 to 95°]"}, "lowest_mixture_of_other_formulas": [{"formula": "Zr2N", "space_group": "P4_2/mnm", "share_of_atoms": 0.429, "formation_energy_eV_per_atom": -1.38, "structure_is_from": "the Materials Project"}, {"formula": "MgZr", "space_group": "P4/nmm", "share_of_atoms": 0.286, "formation_energy_eV_per_atom": -0.023, "structure_is_from": "OQMD"}, {"formula": "Mg", "share_of_atoms": 0.286}], "energy_above_that_mixture_meV_per_atom": 93}, "structure": {"origin_choice": 2, "cell": {"a": 12.786}, "sites": [["Mg", "16c", 0, 0, 0], ["Mg", "32e", 0.2099, 0.2099, 0.2099], ["Zr", "48f", 0.4494, 0.125, 0.125], ["N", "16d", 0.5, 0.5, 0.5]], "relaxed_in": "r²SCAN", "before_relaxation": {"source": "a calculated one from the Alexandria database", "space_group": "Fd-3m", "origin_choice": 2, "cell": {"a": 12.831}, "sites": [["Mg", "16c", 0, 0, 0], ["Mg", "32e", 0.2105, 0.2105, 0.2105], ["Zr", "48f", 0.45, 0.125, 0.125], ["N", "16d", 0.5, 0.5, 0.5]]}}, "notes_on_the_results": {"notes": ["The relaxed crystal is itself among the listed phases, one built by analogy with a form of Zr₃Zn₃N.", "The magnetic order is undecided, since a rougher run with opposed spins, which are slight within the atomic spheres, ended near or below parallel spins and wasn't followed up. DFT often gives a metal weak moments that the real one lacks, so this one's may not be real."]}, "run_times": {"relaxation_and_ground_state": ["The learned potential PET-MAD, first guess at the structure, which DFT may not use (28 atoms): 12 s on 4 vCPUs (Intel Xeon).", "r²SCAN single point, 8 runs (28 atoms): from 18 s (6×6×6 k-mesh) to 2.1 min (4×4×4 k-mesh, spin-polarised, light settings) on 4 vCPUs (Intel Xeon), summing to 7.0 min.", "r²SCAN single point, 4 runs (28 atoms, 4×4×4 k-mesh, spin-polarised, light settings): 10 to 14 s each on 16 vCPUs (AMD EPYC), summing to 52 s.", "r²SCAN single point (56 atoms, 32 k-points, spin-polarised, light settings): 5 s on one H100 GPU.", "r²SCAN relaxation, 2 runs (28 atoms): 3 s (6×6×6 k-mesh, 4 steps) and 4 s (4×4×4 k-mesh, spin-polarised, 5 steps) on one H100 GPU.", "r²SCAN relaxation (28 atoms, 4×4×4 k-mesh, 4 steps): 9 s on 16 vCPUs (AMD EPYC).", "r²SCAN single point with band energies (28 atoms, 6×6×6 k-mesh, bands at 32 k-points, spin-polarised): 4 s on one H100 GPU.", "Together these used 45 vCPU-minutes and 16 s of an H100."]}}